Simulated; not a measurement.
{"film": "amorphous InGaZnO₄ (cooled at 270 K/ps)", "defect": "one Cl in place of an O", "series": "Cl atoms in place of O in amorphous InGaZnO₄ (cooled at 270 K/ps), from site to site", "method": "Plane-wave PAW DFT in our DFT code, at the one k-point (¼, ¼, ¼) and at the film's own fixed lattice. r²SCAN found the structures, with the middle of a smooth cutoff at 330 eV in the searches and then at 540 eV. HSE06, DD-PBE0 and HISS are single points at those structures, at 510 eV. DD-PBE0 has 1/ε∞ = 0.279 of exact exchange, by the film's calculated ε∞, and HISS is a double range-separated hybrid. An even number of electrons was relaxed without spin, and then tested for a lower magnetic state in r²SCAN, but not in the hybrids. \"HSE06, relaxed\" is no single point, but has each structure converged again in HSE06. At each charge DFT relaxed starting structures about the site. Where a first round of those gave a form of the wanted sort, with an even number of electrons, a learned potential proposed more. The lowest form of that sort was taken, which needn't be the lowest in the cell. Where hops were searched, it then settled, step by step, into any lower minimum that it reaches with its charge kept, either over less than 0.2 eV or, if that minimum is no hop away, by a way no higher than its lowest hop. The film wasn't annealed about it. At +1 it's the ion Cl⁻ at the chosen O's site, or within 2.5 Å of it. At −1, r²SCAN searched for a form that traps two further electrons on metals, of which one lies within 4.2 Å of that site or of the ion. Where there is none, or the level (+1/−1) lies over the conduction edge, it's a shallow donor as far as this search shows, and any such trap is at most metastable. Its starts had the ion at or beside its site, so that form and level are for an ion that has had no time to diffuse away. Parting into a neutral vacancy and a distant ion is often lower, and is estimated apart, where both were calculated. That adds the vacancy's formation energy to that of the added ion that is its cell's lowest in r²SCAN, with no interaction or barrier. Charge 0 wasn't searched, since all three traps of one electron that we tested gave it to the band in a larger cell. A formation energy has the Fermi level at the same method's conduction edge, counts Cl from ½Cl₂ and O from ½O₂ at rest, and has Kumagai and Oba's correction for a charge's images. A level (q/q′) is the Fermi level at which those charges' lowest forms tie. Unless they say otherwise, levels are counted from the same method's conduction edge in the perfect cell, with its atoms at rest, so a positive one is in the band. The valence edge is that cell's highest filled level, and a level under it means that the holes would rather be in the band. Two charges' forms may lie at different places, and what is calculated from both then includes the energy of that move. The edges are from a 2×2×2 mesh through Γ. Electrons that spread over more than a quarter of the atoms are the band's, and give no value. Atoms' charges and spins, lengths and harmonic wavenumbers are r²SCAN's, the last with all but the defect's own atoms held. A free energy adds the ideal gases, those atoms' modes and an O₂'s spin states, less the chosen O's three modes for each O of the film that those atoms include or replace, and no other change in the film's vibrations or edges. To see whether the glass itself had relaxed, each of r²SCAN's forms was undone and relaxed, which can miss a gain. A form one hop away wasn't, and may include one. It's the end of a hop that was recorded, and others may end lower. In, Ga and Zn count as bonded to O, F or N within 2.65, 2.35 and 2.5 Å, and to Cl within 0.35 more. Two anions are bonded within 2.1 Å, or 2.3 with Cl. A metal's count of O leaves out an added O₂. Its bond to O is broken or made if it passes that length by 0.15 Å on both sides. Coordinates are in Å from the middle of the defect's anions, or from the O that has most of a lone hole, as are a form's distances to the chosen site and to other forms. The film's change leaves out any atom that is added or taken out, with its bonds.", "film's_making": "The film is modelled by 8 cubic, periodic and stoichiometric cells of 168 atoms, with no surface and no hydrogen of their own. A learned potential cooled each from a melt, at 270 K/ps from 1,900 to 700 K, at no pressure. r²SCAN relaxed the cells to zero pressure, though a cube keeps a shear stress of about 1 GPa, and aged them: it put a vacancy (neutral, and +2) or a proton at each O, or a hydride beside each metal atom, relaxed, undid that and relaxed again, and kept any form that was over 0.04 eV lower with no O–O or metal–metal bond. A wider search can still find lower ones. A sputtered or ALD film isn't made so, and its structure may differ.", "known_errors": "At 30 sites of ten such defects in three compositions, r²SCAN's search was repeated with up to twice the starts and other random shakes. Of their 55 forms, 51 kept their energy within 0.05 eV. The other four differed by 0.3 to 0.5 eV (20 to 35% of r²SCAN's mean gap), two each way, so a search can miss a lower form. The two that fell were among the five traps beside F or Cl, so the level (+1/−1) may well be too high, there by 0.15 eV. In cells four times as large, relaxed again in r²SCAN at the lower cutoff and with no new search, 55 formation energies moved by 0.13 eV, and 39 levels by 0.12 (root mean squares; both about 9% of that gap). Those of charged added O, of two holes and of two trapped electrons moved by up to 0.5. At the same structures, 16 r²SCAN levels differed in VASP by 0.04 eV, and 47 formation energies by 0.08 (root mean squares; 3 and 6% of that gap). At 15 sites this defect's formation energy at +1 was higher there, by 0.13 eV (9%) on average, for a reason that we haven't traced. From each method's conduction edge, 27 two-electron levels of added O, and of N, F or Cl in an O's place, lay on average 0.60 eV higher in r²SCAN than in the RPA with G₀W₀'s edge, and 0.42 higher in HSE06 (20 and 14% of G₀W₀'s gap). DD-PBE0's and HISS's differed from the RPA's by 2 and 4% of it (root mean squares).", "lab_check": "No energy or level of this defect in an amorphous film was compared with a measurement, so those and their trends with composition are unchecked. In crystals, the enthalpies of making ZnCl₂, GaCl₃ and InCl₃ from their metals' oxides and Cl₂, with O₂ given off, were compared with measured ones, at 298 K and with r²SCAN's harmonic modes. HSE06's were 0.06 eV off for each Cl (a root mean square; 25% of these small enthalpies), within our bar of 0.2 eV, r²SCAN's 28%, DD-PBE0's 24% and HISS's 9%. HSE06's changes between metals were off by 12% of the measured changes, within our bar of 50%. None has dispersion, which would lower these open crystals, so errors may cancel there. HSE06's gap of amorphous InGaZnO₄ is 21% under measured ones, and DD-PBE0's and HISS's are 8 to 9% over.", "cell": {"atoms": "In24 Ga24 Zn24 O96", "side_Å": 12.91, "film's_density_g/cm³": 5.75}, "site": "cell 5, site 122 (InGa2), an O that was chosen at random, apart from its cell's others", "that_O_in_the_perfect_film": {"its_metals_(and_how_many_O_each_has)": "Ga at 1.82 Å (4 O), Ga at 1.84 Å (4 O), In at 2.31 Å (5 O)", "Bader_charge_e": -1.32, "electron's_potential_energy_over_the_mean_at_O_eV": -0.43, "atoms_within_3.5_Å_of_it_xyz": "O 0.00 0.00 0.00; Ga -0.22 0.86 -1.60; Ga 1.02 0.34 1.48; In 0.72 -2.19 -0.15; O 1.72 -1.42 1.63; O -1.26 -2.46 -0.44; In -2.56 -0.91 -0.78; O -1.57 -0.12 -2.42; O 2.63 0.98 -0.74; O 1.04 0.08 -2.77; O -0.11 0.39 2.98; O 1.92 1.85 1.83; O -0.83 2.54 -1.94; Ga 2.71 -0.31 -1.99; Zn -1.77 1.41 2.61; O 2.51 -2.00 -1.31"}, "cell's_gap_eV": {"r²SCAN": 0.95, "HSE06": 2.08, "DD-PBE0": 3.06, "HISS": 2.93, "HSE06, relaxed": 2.19}, "calculated_static_permittivity_in_the_correction": 12.3, "charges": [{"charge": "+1", "starting_structures": "25", "it_is": "a chloride ion", "its_anions": [{"atom": "Cl", "its_metals_(and_how_many_O_each_has)": "Ga at 2.32 Å (4 O), Ga at 2.33 Å (4 O), In at 2.93 Å (4 O)", "Bader_charge_e": -0.63}], "from_the_chosen_site_Å": 1.04, "film's_change": {"furthest_move": "O by 1.42 Å", "move_over_0.5_Å": "11 O, 2 In and 3 Ga", "bonds_broken": "2 In–O, 3 Ga–O and 1 Zn–O", "bonds_made": "3 In–O, 6 Ga–O and 1 Zn–O"}, "atoms_within_3.5_Å_xyz": "Cl 0.00 0.00 0.00; Ga 2.04 0.58 0.92; Ga 0.10 0.10 -2.32; O 0.90 0.78 2.47; O 0.36 -1.82 -2.10; O -1.96 0.05 2.06; O 0.00 2.05 -2.08; In 1.82 -2.18 -0.72; Zn -0.84 1.74 2.26; O 2.57 -1.22 1.08; O -2.79 1.20 -0.68; In -2.89 -0.61 -1.55; O 3.16 0.77 -0.96; Zn -1.75 -1.97 2.23; O -1.55 -0.03 -3.09; O -0.37 3.27 1.12", "its_own_atoms'_wavenumbers_cm⁻¹": [314, 230, 148], "formation_energy_eV": {"r²SCAN": 2.04, "HSE06": 2.42, "DD-PBE0": 2.84, "HISS": 2.98, "HSE06, relaxed": 2.46}, "of_which_the_images'_correction_in_r²SCAN_eV": 0.09, "to_add_for_a_free_energy_eV": {"against": "1 bar of Cl₂ and 0.2 bar of O₂"}}, {"charge": "−1", "starting_structures": "45, of which 27 shared their charge with a band, or had no bond to hold it and 1 trapped their charge on other atoms", "it_is": "a chloride ion, with two electrons trapped near it", "its_anions": [{"atom": "Cl", "its_metals_(and_how_many_O_each_has)": "Ga at 2.21 Å (3 O), Ga at 2.29 Å (4 O), In at 2.95 Å (3 O)", "Bader_charge_e": -0.63}], "trapped_electrons": {"in_a_bond_whose_level_is_mixed_with_r²SCAN's_highest_valence_state,_or_lies_under_it": "In with 3 O (and gains 0.43 e), In with 3 O (and gains 0.71 e)", "closest_of_those_metals": "In–In at 3.00 Å, against 3.58 in the perfect film"}, "from_the_chosen_site_Å": 0.72, "film's_change": {"furthest_move": "O by 3.41 Å", "move_over_0.5_Å": "3 O, 1 In and 1 Zn", "bonds_broken": "4 In–O, 1 Ga–O and 1 Zn–O", "bonds_made": "1 In–O, 1 Ga–O and 3 Zn–O"}, "atoms_within_3.5_Å_xyz": "Cl 0.00 0.00 0.00; Ga 0.06 0.35 -2.18; Ga 1.93 -0.14 1.23; O 0.57 -0.03 2.70; Zn -1.16 0.92 2.50; In -1.95 -1.80 -1.28; O -2.89 0.04 -0.71; O -0.69 2.57 1.58; O 3.04 0.20 -0.67; O -0.50 2.06 -2.34; O -1.27 -0.66 -2.87; O -2.29 -0.73 2.18; O 2.50 1.50 1.57; O 1.47 -0.46 -3.03; O 2.46 -1.80 1.58", "its_own_atoms'_wavenumbers_cm⁻¹": [355, 232, 130], "trapped_electrons'_Kohn–Sham_level_from_the_conduction_edge_eV": {"HSE06": -1.73, "DD-PBE0": -2.62, "HISS": -2.31, "HSE06, relaxed": -1.78}, "formation_energy_eV": {"r²SCAN": 3.17, "HSE06": 3.03, "DD-PBE0": 2.59, "HISS": 2.74, "HSE06, relaxed": 2.99}, "of_which_the_images'_correction_in_r²SCAN_eV": 0.07, "to_add_for_a_free_energy_eV": {"against": "1 bar of Cl₂ and 0.2 bar of O₂"}}], "between_the_charges'_forms_in_r²SCAN_Å": {"+1 and −1": 0.9}, "levels_from_the_conduction_edge_eV": {"(+1/−1)": {"r²SCAN": 0.57, "HSE06": 0.3, "DD-PBE0": -0.13, "HISS": -0.12, "HSE06, relaxed": 0.26}}, "stablest_of_these_charges_at_the_conduction_edge,_before_any_hop": {"r²SCAN": "+1", "HSE06": "+1", "DD-PBE0": "−1", "HISS": "−1", "HSE06, relaxed": "+1"}, "those_methods_agree_on_it": false, "notes": ["At charge +1, this is the form into which it settled while its hops were searched, 0.19 eV under the first search's lowest in r²SCAN. ", "At charge +1, the film doesn't go back once the defect is undone, but in r²SCAN stays 0.35 eV over where it began.", "At charge −1, the film doesn't go back once the defect is undone, but in r²SCAN stays 0.46 eV over where it began.", "In r²SCAN, HSE06 and relaxed HSE06 it's a shallow donor here, unless the ion can leave its site behind, and this form at −1 is at most metastable."], "note_on_the_runs": "A run of rough relaxations has up to four, with the time of all and the steps of the longest.", "run_times": ["rough r²SCAN relaxations of a search, in our DFT code, 37 runs (168 atoms): 85 to 2,649 s each on 4 vCPUs (AMD EPYC, Intel Xeon).", "relaxations with a learned potential, and not DFT (168 atoms): 7 s on one shared H100.", "r²SCAN relaxation and single point, in our DFT code, 6 runs (168 atoms): 182 to 941 s each on 8 vCPUs (AMD EPYC, Intel Xeon).", "single points in HSE06, DD-PBE0, HISS, with the search for lower states, in our DFT code, 3 runs (168 atoms): 53 to 85 s each on one H100.", "HSE06 relaxation and single point, in our DFT code, 3 runs (168 atoms): 23 to 35 s each on one H100.", "r²SCAN force constants by finite differences, in our DFT code, 4 runs (168 atoms): 159 to 738 s each on 8 vCPUs (AMD EPYC, Intel Xeon).", "the molecule Cl₂ in each method, with its modes, in our DFT code (2 atoms): 148 s on 8 vCPUs (AMD EPYC).", "the molecule O₂ in each method, in our DFT code (2 atoms): 69 s on one H200.", "rough r²SCAN relaxations of a search, in our DFT code (168 atoms): 64 s on 8 vCPUs (AMD EPYC).", "single points in HSE06, DD-PBE0, HISS, with the search for lower states, in our DFT code (168 atoms): 44 s on one H200.", "HSE06 relaxation and single point, in our DFT code (168 atoms): 24 s on one H200.", "single points in r²SCAN, HSE06, DD-PBE0, HISS, with the search for lower states, in our DFT code (168 atoms): 119 s on one H200.", "single points in HSE06, with the search for lower states, in our DFT code (168 atoms): 36 s on one H200."]}